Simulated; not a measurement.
{"formula": "ZrTi4Te8", "space_group": "R-3m", "property": "magnetic moments under pressure", "method": {"name": "r²SCAN+rVV10, from cells of slightly less and more volume with the shape and atoms relaxed, at 0 K", "program": "dft", "known_error": "In our tests of r²SCAN on three strongly magnetic metals, the net moment's fall with pressure was within 12% of the measured one in two of them, but three times too small in YFe₂, and in 29 crystals whose d ln m/d ln V was 1 or more, another meta-GGA found no magnetic order in half, and typically differed by a factor of two in the rest."}, "notes": ["The values leave out spin–orbit coupling.", "The remaining notes are on the crystal's structure and ground state.", "r²SCAN+rVV10 can give a metal moments that are too large, or that the real one lacks, and can choose the wrong order."], "caution": "The crystal's structure or ground state is in some doubt; see the notes after the results.", "structure": {"cell": {"a": 7.811, "c": 19.954}, "sites": [["Zr", "3a", 0, 0, 0], ["Ti", "3b", 0, 0, 0.5], ["Ti", "9d", 0.5, 0, 0.5], ["Te", "6c", 0, 0, 0.2486], ["Te", "18h", 0.1621, 0.8379, 0.5835]], "relaxed_in": "r²SCAN+rVV10", "starting_structure": "a calculated one from the Alexandria database"}, "values": {"log_moment_slope_with_log_volume": 1.97, "hydrostatic_bulk_modulus_GPa": 48.1}, "ground_state": {"method": "r²SCAN+rVV10", "program": "dft", "energy_above_hull_meV_per_atom": 71, "magnetic_order": "ferromagnetic", "kind_of_order_is_decided_in_this_method": false}, "notes_on_the_results": {"notes": ["With 2% less and more volume (steps of 0.02 in ln V), and the shape and atoms relaxed, in the same magnetic order, the pressure changes by +1.01 and −0.91 GPa, which is a bulk modulus of 48.1 GPa. Each 1% of volume changes a by 0.31% and c by 0.37%.", "The integral of the spin density's size, which is 0.31 μB per atom, changes by −3.99% when squeezed and by +3.87% when stretched, so d ln m/d ln V is 1.97. The net moment changes by −0.108 and +0.104 μB per formula unit.", "The remaining notes are on the crystal's structure and ground state.", "The magnetic order is undecided, since the lowest states are too close to rank with confidence."]}, "run_times": {"this_property": ["r²SCAN+rVV10 relaxation in a fixed cell, 5 runs (13 atoms, 320 k-points, spin-polarised): from 13 s (1 step) to 58 s (2 steps) on 16 vCPUs, summing to 3.2 min."]}}